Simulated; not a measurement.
{"series": "Ions by the loss of Cl from CClₙ, in the gas", "what_changes": "the number of Cl ligands, n", "about": "These values are gathered from the members' own records, and the series may have further members that aren't given here. A pair of members is compared in the methods that have both. The methods disagree on it if two put it in opposite orders, each by more than any stated margin, and it's otherwise too close to tell if one is within that margin. Signs are counted likewise. A percentage is null where the mean size is within the margin. Agreement between methods doesn't show that they're right.", "quantities": [{"quantity": "the threshold at 0 K of dissociative attachment, with the electron on what is lost, in eV", "methods_and_checks": ["A threshold is the least energy that an electron has to bring for the parts at rest, with no barrier or resonance calculated, and a negative one means that the step gives out energy. Single points in PySCF, in a triple-zeta basis with diffuse functions (quadruple zeta for CCSD(T)), on ωB97X-D3(BJ) structures, with a shared spin–orbit shift and, unless the value is vertical, zero-point energy. A member may never have been made. Each ion has the lowest form that any start reached. Other isomers weren't searched for, and may lie lower. Thresholds of attachment aren't checked against measurements."], "members": [{"member": "e⁻ + CCl → C + Cl⁻", "ωB97M-V": 0.6, "PBE0-D3(BJ)": 0.79, "r²SCAN-D4": 0.73, "B2GP-PLYP-D3(BJ)": 0.52, "CCSD(T)": 0.55}, {"member": "e⁻ + CCl2 → CCl + Cl⁻", "ωB97M-V": -0.23, "PBE0-D3(BJ)": -0.16, "r²SCAN-D4": -0.22, "B2GP-PLYP-D3(BJ)": -0.3, "CCSD(T)": -0.26}, {"member": "e⁻ + CCl4 → CCl3 + Cl⁻", "ωB97M-V": -0.66, "PBE0-D3(BJ)": -0.75, "r²SCAN-D4": -0.87, "B2GP-PLYP-D3(BJ)": -0.71, "CCSD(T)": -0.62}], "agreement": {"margin": 0.05, "all methods": {"on_each_member's_sign": {"agree": 3, "disagree": 0}, "on_each_pair's_order": {"agree": 3, "disagree": 0}}, "PBE0-D3(BJ) against ωB97M-V": {"on_each_member's_sign": {"agree": 3, "disagree": 0}, "on_each_pair's_order": {"agree": 3, "disagree": 0}, "mean_difference": 0.0567, "mean_absolute_difference_as_percent_of_the_mean_size": 23.5, "mean_absolute_difference_in_changes_between_members_as_percent_of_their_mean_size": 22.2}, "r²SCAN-D4 against ωB97M-V": {"on_each_member's_sign": {"agree": 3, "disagree": 0}, "on_each_pair's_order": {"agree": 3, "disagree": 0}, "mean_difference": -0.0233, "mean_absolute_difference_as_percent_of_the_mean_size": 23.5, "mean_absolute_difference_in_changes_between_members_as_percent_of_their_mean_size": 27.0}, "B2GP-PLYP-D3(BJ) against ωB97M-V": {"on_each_member's_sign": {"agree": 3, "disagree": 0}, "on_each_pair's_order": {"agree": 3, "disagree": 0}, "mean_difference": -0.0667, "mean_absolute_difference_as_percent_of_the_mean_size": 13.4, "mean_absolute_difference_in_changes_between_members_as_percent_of_their_mean_size": 2.4}, "CCSD(T) against ωB97M-V": {"on_each_member's_sign": {"agree": 3, "disagree": 0}, "on_each_pair's_order": {"agree": 3, "disagree": 0}, "mean_difference": -0.0133, "mean_absolute_difference_as_percent_of_the_mean_size": 8.1, "mean_absolute_difference_in_changes_between_members_as_percent_of_their_mean_size": 7.1}}}, {"quantity": "the threshold at 0 K of dissociative ionisation, in eV", "methods_and_checks": ["A threshold is the least energy that an electron has to bring for the parts at rest, with no barrier or resonance calculated, and a negative one means that the step gives out energy. Single points in PySCF, in a triple-zeta basis with diffuse functions (quadruple zeta for CCSD(T)), on ωB97X-D3(BJ) structures, with a shared spin–orbit shift and, unless the value is vertical, zero-point energy. A member may never have been made. Each ion has the lowest form that any start reached. Other isomers weren't searched for, and may lie lower. The check that follows covers only the members that are marked as within it. On 16 measured thresholds of dissociative ionisation (of halomethanes, three hydrides and three carbonyls), ωB97M-V is off by a mean of 0.25 eV (2.1%), which passes the limit of 3% that was set beforehand, as do its trends."], "members": [{"member": "e⁻ + CCl → C⁺ + Cl + 2 e⁻", "ωB97M-V": 15.49, "PBE0-D3(BJ)": 15.82, "r²SCAN-D4": 15.97, "B2GP-PLYP-D3(BJ)": 15.35, "CCSD(T)": 15.27}, {"member": "e⁻ + CCl2 → CCl⁺ + Cl + 2 e⁻", "note": "It's within the check.", "ωB97M-V": 12.14, "PBE0-D3(BJ)": 12.43, "r²SCAN-D4": 12.45, "B2GP-PLYP-D3(BJ)": 12.1, "CCSD(T)": 12.05}], "agreement": {"margin": 0.05, "all methods": {"on_each_member's_sign": {"agree": 2, "disagree": 0}, "on_each_pair's_order": {"agree": 1, "disagree": 0}}, "PBE0-D3(BJ) against ωB97M-V": {"on_each_member's_sign": {"agree": 2, "disagree": 0}, "on_each_pair's_order": {"agree": 1, "disagree": 0}, "mean_difference": 0.31, "mean_absolute_difference_as_percent_of_the_mean_size": 2.2, "mean_absolute_difference_in_changes_between_members_as_percent_of_their_mean_size": 1.2}, "r²SCAN-D4 against ωB97M-V": {"on_each_member's_sign": {"agree": 2, "disagree": 0}, "on_each_pair's_order": {"agree": 1, "disagree": 0}, "mean_difference": 0.395, "mean_absolute_difference_as_percent_of_the_mean_size": 2.9, "mean_absolute_difference_in_changes_between_members_as_percent_of_their_mean_size": 5.1}, "B2GP-PLYP-D3(BJ) against ωB97M-V": {"on_each_member's_sign": {"agree": 2, "disagree": 0}, "on_each_pair's_order": {"agree": 1, "disagree": 0}, "mean_difference": -0.09, "mean_absolute_difference_as_percent_of_the_mean_size": 0.7, "mean_absolute_difference_in_changes_between_members_as_percent_of_their_mean_size": 3.0}, "CCSD(T) against ωB97M-V": {"on_each_member's_sign": {"agree": 2, "disagree": 0}, "on_each_pair's_order": {"agree": 1, "disagree": 0}, "mean_difference": -0.155, "mean_absolute_difference_as_percent_of_the_mean_size": 1.1, "mean_absolute_difference_in_changes_between_members_as_percent_of_their_mean_size": 3.9}}}, {"quantity": "the threshold at 0 K of dissociative attachment, with the electron on what remains, in eV", "methods_and_checks": ["A threshold is the least energy that an electron has to bring for the parts at rest, with no barrier or resonance calculated, and a negative one means that the step gives out energy. Single points in PySCF, in a triple-zeta basis with diffuse functions (quadruple zeta for CCSD(T)), on ωB97X-D3(BJ) structures, with a shared spin–orbit shift and, unless the value is vertical, zero-point energy. A member may never have been made. Each ion has the lowest form that any start reached. Other isomers weren't searched for, and may lie lower. Thresholds of attachment aren't checked against measurements."], "members": [{"member": "e⁻ + CCl → C⁻ + Cl", "ωB97M-V": 2.86, "PBE0-D3(BJ)": 2.9, "r²SCAN-D4": 2.82, "B2GP-PLYP-D3(BJ)": 2.85, "CCSD(T)": 2.83}, {"member": "e⁻ + CCl2 → CCl⁻ + Cl", "ωB97M-V": 2.19, "PBE0-D3(BJ)": 2.08, "r²SCAN-D4": 1.99, "B2GP-PLYP-D3(BJ)": 2.03, "CCSD(T)": 2.1}], "agreement": {"margin": 0.05, "all methods": {"on_each_member's_sign": {"agree": 2, "disagree": 0}, "on_each_pair's_order": {"agree": 1, "disagree": 0}}, "PBE0-D3(BJ) against ωB97M-V": {"on_each_member's_sign": {"agree": 2, "disagree": 0}, "on_each_pair's_order": {"agree": 1, "disagree": 0}, "mean_difference": -0.035, "mean_absolute_difference_as_percent_of_the_mean_size": 3.0, "mean_absolute_difference_in_changes_between_members_as_percent_of_their_mean_size": 22.4}, "r²SCAN-D4 against ωB97M-V": {"on_each_member's_sign": {"agree": 2, "disagree": 0}, "on_each_pair's_order": {"agree": 1, "disagree": 0}, "mean_difference": -0.12, "mean_absolute_difference_as_percent_of_the_mean_size": 4.8, "mean_absolute_difference_in_changes_between_members_as_percent_of_their_mean_size": 23.9}, "B2GP-PLYP-D3(BJ) against ωB97M-V": {"on_each_member's_sign": {"agree": 2, "disagree": 0}, "on_each_pair's_order": {"agree": 1, "disagree": 0}, "mean_difference": -0.085, "mean_absolute_difference_as_percent_of_the_mean_size": 3.4, "mean_absolute_difference_in_changes_between_members_as_percent_of_their_mean_size": 22.4}, "CCSD(T) against ωB97M-V": {"on_each_member's_sign": {"agree": 2, "disagree": 0}, "on_each_pair's_order": {"agree": 1, "disagree": 0}, "mean_difference": -0.06, "mean_absolute_difference_as_percent_of_the_mean_size": 2.4, "mean_absolute_difference_in_changes_between_members_as_percent_of_their_mean_size": 9.0}}}]}